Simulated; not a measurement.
{"formula": "KHg2F6", "space_group": "C2/m", "property": "plasma frequency and Fermi velocity", "method": {"name": "r²SCAN+rVV10", "program": "The DFT code and BoltzTraP2 26.3.1", "known_error": "In our tests on 28 metals, its plasma frequencies missed the measured ones by 13% in the median and were mostly too high, most of all in the magnets Fe and FeSn, at 1.7 and 2.6 times the measured."}, "notes": ["BoltzTraP2 interpolated the bands from 952 irreducible k-points. The sums over the Fermi surface are at 300 K, without spin–orbit coupling. The plasma frequency is Drude's, unscreened. All electrons are taken to have one mean free path λ, which isn't calculated. Correlations that make electrons heavier are left out."], "caution": "Some of these results are doubtful; see the notes after them.", "values": {"plasma_frequency_eV": 2.13, "rms_fermi_velocity_1e5_m_per_s": 3.38, "resistivity_times_mean_free_path_1e-16_ohm_m2": 36.9, "lowest_plasma_frequency_eV": 0.11, "highest_plasma_frequency_eV": 3.68, "resistivity_times_mean_free_path_along_best_axis_1e-16_ohm_m2": 12.4, "resistivity_times_mean_free_path_along_worst_axis_1e-16_ohm_m2": null}, "structure": {"cell": {"a": 11.044, "b": 4.424, "c": 7.947, "beta": 119.39}, "sites": [["K", "2a", 0, 0, 0], ["Hg", "4i", 0.1851, 0, 0.616], ["F", "4i", 0.0215, 0, 0.3398], ["F", "4i", 0.3022, 0, 0.3902], ["F", "4i", 0.3458, 0, 0.8878]], "relaxed_in": "r²SCAN+rVV10", "starting_structure": "a calculated one from the Alexandria database"}, "ground_state": {"method": "r²SCAN+rVV10", "program": "dft", "energy_above_hull_meV_per_atom": 83, "magnetic_order": "none"}, "notes_on_the_results": {"notes": ["The plasma frequency is 3.68 eV along b, 0.30 at 13° from the normal to the bc plane and 0.11 at 13° from c, with a root mean square of 2.13. On their own k-mesh, these sums have 0.29 states per eV and atom at the Fermi level.", "The resistivity times λ is 12.4 × 10⁻¹⁶ Ω m² along b, 1800 at 13° from the normal to the bc plane and 13000 at 13° from c, with a harmonic mean of 36.9. A product of over 999 isn't given as a value, since it is only rough, and the k-mesh's noise can make it far too low.", "A plasma frequency under 0.2 eV may be mostly the k-mesh's noise.", "Its free electrons move almost only along one direction. Such a metal often opens a gap by a Peierls distortion, which needs a larger cell or less symmetry than the relaxation allows.", "The remaining notes are on the crystal's structure and ground state.", "By the formula's charges, there are holes on its Hg or its anions, which r²SCAN+rVV10 may spread too far. So the real crystal may have moments or a gap, as most other salts with such holes do in our calculations."]}, "run_times": {"this_property": ["r²SCAN+rVV10 single point with band energies, 5 runs (9 atoms, 288 k-points): from 8 s (bands at 320 k-points) to 25 s (bands at 952 k-points) on 16 vCPUs, summing to 73 s.", "BoltzTraP2, band interpolation and Boltzmann transport, 3 runs (9 atoms, 2 bands): from 2 s (128 irreducible k-points) to 5 s (952 irreducible k-points) on 4 vCPUs, summing to 9 s.", "Together these used 20 vCPU-minutes."]}}